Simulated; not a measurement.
{"formula": "UGeSe", "space_group": "I4/mmm", "property": "magnetic ground state among collinear orders", "method": {"name": "r²SCAN", "program": "dft", "known_error": "On compounds of Ce, Yb and the actinides in our tests, it told rightly whether a magnet has a net moment or is an antiferromagnet in 29 of 41, and gave moments to 30 of 43 that have no magnetic order."}, "notes": ["The moments are spins alone, and a site's is that within a sphere whose radius is about 0.4 of its atom's shortest bond.", "The values with spin–orbit coupling rest on a further run, with no atom moved and the spins started along c. All the others leave it out.", "A partly filled 5f shell has several states in r²SCAN, and a calculation can end in one that is up to 0.1 eV per atom above the lowest, with another gap and another ranking of the magnetic orders. In our tests, r²SCAN's volumes for metals with moments on uranium ran from 4% too small to 7% too large.", "The moments on uranium are the spins alone, without the orbital moment, which opposes the spin and is usually as large or larger. The real moments on uranium, and their order, may be quite different, and in many such metals they vanish.", "DFT can miss strong correlation in the 5f bands of uranium, so the real states at the Fermi level may be quite different.", "r²SCAN can give a metal moments that are too large, or that the real one lacks, and can choose the wrong order."], "caution": "Some of these results are doubtful; see the notes after them.", "structure": {"cell": {"a": 3.95, "c": 17.391}, "sites": [["U", "4e", 0, 0, 0.1336], ["Ge", "4c", 0, 0.5, 0], ["Se", "4e", 0, 0, 0.3124]], "relaxed_in": "r²SCAN", "starting_structure": "a measured one from the Crystallography Open Database"}, "values": {"magnetic_order": "antiferromagnetic", "kind_of_order_is_decided_in_this_method": false, "net_moment_μB_per_formula_unit": 0.0, "site_moments_μB": {"U": [2.2, -2.2], "Se": [0.04, -0.04]}, "with_spin_orbit": {"sizes_of_spin_moments_μB": {"U": 2.03}}, "without_it_on_the_same_k_points": {"sizes_of_spin_moments_μB": {"U": 2.2}}, "list_of_orders": [{"order": "the ground state's order (spins opposed in none of the U–U pairs at 3.95 Å, all at 4.65 Å, all at 4.92 Å and none at 5.59 Å)", "energy_meV_per_magnetic_atom": -4.1}, {"order": "spins opposed in none of the U–U pairs at 3.95 Å, all at 4.65 Å, none at 4.92 Å and none at 5.59 Å", "energy_meV_per_magnetic_atom": -0.9}, {"order": "parallel spins", "energy_meV_per_magnetic_atom": 0}, {"order": "spins opposed in none of the U–U pairs at 3.95 Å, none at 4.65 Å, all at 4.92 Å and none at 5.59 Å", "energy_meV_per_magnetic_atom": 3.5}, {"order": "spins opposed in half of the U–U pairs at 3.95 Å, none at 4.65 Å, half at 4.92 Å and all at 5.59 Å", "energy_meV_per_magnetic_atom": 39}]}, "measured": ["The measured magnetic order is antiferromagnetic, down to 4.2 K, by magnetic measurements (quoted by Zygmunt and Czopnik, Physica Status Solidi (a), 1973).", "A real order can be non-collinear, or repeat over a longer distance than any of the few arrangements that are calculated."], "ground_state": {"method": "r²SCAN", "program": "dft", "energy_above_hull_meV_per_atom": 9}, "notes_on_the_results": {"notes": ["By their coarse meshes of k-points, the list's energies can be several meV off.", "The magnetic order is undecided, since the lowest states are too close to rank with confidence. One of them has a net moment of 2.3 μB per formula unit, and the values are for another. Spins are parallel out to 3.95 Å, and opposed in all of the U–U pairs at 4.65 Å and in all at 4.92 Å. The spins form alternating (001) layers, 4.0 to 4.6 Å apart. The pairs that Se bridges at over 140° are U–Se–U at 5.59 Å (143°), all parallel.", "This is the lowest state found from ten collinear starts. The list's distances and energies, per U, are from rougher runs with fewer k-points, on the structure relaxed from parallel spins. With the full k-points, and relaxed only where that promised a gain, this state lies 3.5 meV per U below parallel spins. Relaxing this order promised next to no gain, so its structure is the one to which the parallel start relaxed. The list leaves out further states, from +16.5 up."]}}